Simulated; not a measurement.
{"formula": "(NH4)2Fe(SO4)2·6H2O", "space_group": "P2_1/c", "property": "Bader charges", "method": {"name": "r²SCAN+U+rVV10 (U = 2.5 eV on Fe), with Bader's analysis of the density", "program": "our DFT code", "known_error": "In our tests on over 100 crystals, our DFT code's and VASP's mean charges of an element differed by 0.01 e in the median, and by about 0.3 e at most, in perchlorates, where our DFT code's match a calculation with all the electrons."}, "notes": ["Sites are numbered by element in the order of the structure's list, and are given only where an element's atoms differ by 0.05 e or more.", "A Bader charge is not an oxidation state: in a salt it's usually smaller, and in an alloy it also counts how the atoms share the space.", "Our own script averages the atoms' charges, and gives any maximum of the density on a bond between two like atoms of a non-metal or metalloid to those atoms.", "The remaining notes are on the crystal's structure and ground state.", "In our tests on oxides, the gap in r²SCAN with a U missed measured ones by 0.5 eV on average, and was about as often too wide as too narrow.", "r²SCAN+U+rVV10 can choose the wrong magnetic order, or give one to a crystal that really has none."], "caution": "The crystal's structure or ground state is in some doubt; see the notes after the results.", "structure": {"cell": {"a": 6.25, "b": 12.287, "c": 9.055, "beta": 106.99}, "sites": [["N", "4e", 0.3549, 0.1597, 0.6443], ["H", "4e", 0.0051, 0.6922, 0.6452], ["H", "4e", 0.0626, 0.5994, 0.7712], ["H", "4e", 0.1005, 0.1188, 0.2659], ["H", "4e", 0.1923, 0.1692, 0.5768], ["H", "4e", 0.3235, 0.0903, 0.2264], ["H", "4e", 0.3277, 0.6494, 0.5258], ["H", "4e", 0.3445, 0.5602, 0.4079], ["H", "4e", 0.3788, 0.0793, 0.679], ["H", "4e", 0.3889, 0.2098, 0.7387], ["H", "4e", 0.4565, 0.1794, 0.5766], ["Fe", "2a", 0, 0, 0], ["S", "4e", 0.265, 0.6279, 0.0844], ["O", "4e", 0.0309, 0.1172, 0.8341], ["O", "4e", 0.0545, 0.6729, 0.1046], ["O", "4e", 0.1671, 0.1122, 0.1813], ["O", "4e", 0.2187, 0.5583, 0.9471], ["O", "4e", 0.3079, 0.571, 0.5051], ["O", "4e", 0.3847, 0.5635, 0.2235], ["O", "4e", 0.4134, 0.7201, 0.07]], "relaxed_in": "r²SCAN+U+rVV10 (U = 2.5 eV on Fe)", "starting_structure": "a measured one from the Crystallography Open Database"}, "values": {"mean_charges_e": {"N": -1.19, "H": 0.59, "Fe": 1.54, "S": 4.06, "O": -1.36}, "charges_of_unlike_sites_e": {"H1": 0.64, "H2": 0.64, "H3": 0.63, "H4": 0.5, "H5": 0.64, "H6": 0.64, "H7": 0.64, "H8": 0.52, "H9": 0.5, "H10": 0.51, "O1": -1.28, "O2": -1.43, "O3": -1.26, "O4": -1.42, "O5": -1.27, "O6": -1.42, "O7": -1.43}, "mean_basin_volumes_Å3": {"N": 15.9, "H": 2.0, "Fe": 9.8, "S": 3.6, "O": 17.2}}, "ground_state": {"method": "r²SCAN+U+rVV10", "program": "our DFT code", "energy_above_hull_meV_per_atom": 0, "magnetic_order": "ferromagnetic", "kind_of_order_is_decided_in_this_method": false}, "notes_on_the_results": {"notes": ["The remaining notes are on the crystal's structure and ground state.", "The magnetic order is undecided, since the lowest states are too close to rank with confidence."]}, "run_times": {"this_property": ["Our DFT code, r²SCAN+U+rVV10 single point with Bader charges (78 atoms, 60 k-points, spin-polarised): 3.4 min on 16 vCPUs (Intel Xeon)."]}}